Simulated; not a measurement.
{"material": "V3As", "space_group": "Pm-3n (223)", "method": "Plane-wave PAW DFT in our DFT code, on a perfect, fully ordered crystal, which may really be disordered, or stable only at another pressure or temperature. The main method, r²SCAN, relaxed it at 0 K within its space group, and searched its primitive cell for a lower electronic or magnetic state. Its Fermi surface is in r²SCAN, PBEsol, LAK (the meta-GGA of Lebeda, Aschebrock and Kümmel), HSE06 and r²SCAN with spin–orbit coupling, all from that structure and any moments, with no further search. Spin–orbit coupling is left out unless it's named. The interpolated bands were cut into sheets at a row of energies, for a thermal mean at 295 K, and Chambers's formula was summed over the electrons' semiclassical orbits on them, without magnetic breakdown. Except in any section on phonons, the scattering isn't calculated. Every state is assumed to have either the same mean free path λ or the same relaxation time, whose size then cancels from the weak-field Hall coefficient. In r²SCAN, LAK, HSE06 and r²SCAN with spin–orbit coupling the sheets are the program's coarser ones, since the run with the usual ones failed. The Hall tensors for assumed scattering in r²SCAN, LAK, HSE06 and r²SCAN with spin–orbit coupling, at 295 K, and any bands' parts of them, come instead from further runs, in which our own code summed the weak-field limit of Chambers's formula over the sheets' triangles, with no orbits. Those sheets were cut at the usual accuracy. In HSE06 that sum took a denser row of energies, since its terms change sharply with energy.", "definitions": "The Hall tensor R is that of E = (R B) × J, and is negative for electrons. Its mean is a third of its trace. The Hall density is 1/|eR|, from that mean, and counts the carriers only for a single round pocket. ρλ is the resistivity times an equal path, and its mean is that of the mean conductivity. The Hall mobility is the size of the mean R over the mean resistivity, so in an anisotropic metal it mixes directions. It's left out where the anisotropy is extreme, or puts it above the mobility for every choice of axes. The ballistic conductance is per area of the named plane. x lies along a, y in the plane of a and b, and z at right angles to both.", "tests": "Our tests, as shares of a Hall tensor's largest component (or of 0.5e-10 m³/C, if that is more), for assumed scattering: in the main method, finer meshes and sheets moved about 4,000 metals' tensors at 0 K by a median 0.3%, about one in 100 by over 10%, and the worst by 56%. Our own sum over the triangles stands in for the orbits where the usual sheets failed, where ρλ differs over tenfold between directions, or where the tensors at 0 and 295 K lie very far apart. In PBEsol, VASP with BoltzTraP2 repeated 131 cells of up to 8 atoms within a median 2.5% for equal paths and 5% for equal times, though a tenth were over about 20% off, and the worst 73%. The finer settings moved the mean transverse magnetoresistance at 100 T nm by a median 0.3% of itself and up to 20%, where it's over 0.001%. HSE06's k-mesh is twice as coarse as the others', and neither it nor the phonons' meshes were tested.", "lab_check": "Our Hall coefficients missed their lab check, which was fixed beforehand for equal paths. In 15 nonmagnetic compounds at room temperature, two of them silicides and none an aluminide, the main method's differed from the measured ones by a median 59%, with one sign wrong, and 5 of 14 elements' signs were wrong too. For equal times the compounds' differed by 57%, with no sign wrong. With the phonons' own scattering they differed by 39%, with no sign wrong, in the 14 that gave a value. Most of the measurements are of films or were read off figures, and three doubtful ones were left out. Other studies of three of our worst misses, which we looked for only afterwards, differ from those used by up to tenfold and lie nearer to ours, so these figures may overstate our errors up to twofold.", "series": ["Crystals in Pm-3n with 6 V and 2 X in the primitive cell: Hall coefficients"], "doubts": ["Some of these results are doubtful; see the notes after them."], "with_the_phonons'_scattering": "Its phonons weren't calculated, so its stability is unchecked too.", "Hall_coefficient_at_295_K_for_assumed_scattering_1e-10_m3_C": {"r²SCAN": {"equal_mean_free_paths": 6.69, "equal_relaxation_times": 5.61}, "PBEsol": {"equal_mean_free_paths": 4.6, "equal_relaxation_times": 4.24}, "LAK": {"equal_mean_free_paths": 8.07, "equal_relaxation_times": 7.58}, "HSE06": {"equal_mean_free_paths": 0.109, "equal_relaxation_times": 2.95}, "r²SCAN with spin–orbit coupling": {"equal_mean_free_paths": 6.35, "equal_relaxation_times": 6.16}}, "its_mean_for_equal_paths": {"sign": "All 5 methods with a value have it positive, though they share that assumption.", "range_across_methods_1e-10_m3_C": 7.96, "as_percent_of_their_mean_size": 150.0}, "from_that_mean": {"r²SCAN": {"sign": "as of holes", "Hall_density_1e22_per_cm3": 0.932, "Hall_density_per_atom": 0.121, "Hall_mobility_for_each_nm_of_path_cm2_V_s": 2.78}, "PBEsol": {"sign": "as of holes", "Hall_density_1e22_per_cm3": 1.36, "Hall_density_per_atom": 0.176, "Hall_mobility_for_each_nm_of_path_cm2_V_s": 1.97}, "LAK": {"sign": "as of holes", "Hall_density_1e22_per_cm3": 0.773, "Hall_density_per_atom": 0.101, "Hall_mobility_for_each_nm_of_path_cm2_V_s": 3.19}, "HSE06": {"sign": "as of holes"}, "r²SCAN with spin–orbit coupling": {"sign": "as of holes", "Hall_density_1e22_per_cm3": 0.983, "Hall_density_per_atom": 0.128, "Hall_mobility_for_each_nm_of_path_cm2_V_s": 2.58}}, "by_band_in_r²SCAN_for_equal_paths": {"about": "The bands near the Fermi level, upwards in energy, but for those with next to no part. Two that a screw axis sticks together on a face of the zone count as one.", "bands": [{"percent_of_the_conductivity": 8.0, "part_of_the_mean_Hall_coefficient_1e-10_m3_C": 2.58}, {"percent_of_the_conductivity": 11.1, "part_of_the_mean_Hall_coefficient_1e-10_m3_C": 3.18}, {"percent_of_the_conductivity": 36.9, "part_of_the_mean_Hall_coefficient_1e-10_m3_C": 7.78}, {"percent_of_the_conductivity": 28.4, "part_of_the_mean_Hall_coefficient_1e-10_m3_C": -3.15}, {"percent_of_the_conductivity": 8.9, "part_of_the_mean_Hall_coefficient_1e-10_m3_C": -1.81}, {"percent_of_the_conductivity": 3.5, "part_of_the_mean_Hall_coefficient_1e-10_m3_C": -0.956}, {"percent_of_the_conductivity": 3.3, "part_of_the_mean_Hall_coefficient_1e-10_m3_C": -0.92}]}, "magnetoresistance": {"about": "The rise of the resistivity in a field, in % and to no finer than 0.001, for equal paths. It depends only on the field times the path. A mean is over fields and currents along x, y and z. These values have no lab check.", "transverse_mean": {"r²SCAN": {"100 T nm": 4.6, "1000 T nm": 96.0}, "PBEsol": {"100 T nm": 3.0, "1000 T nm": 76.0}, "LAK": {"100 T nm": 5.0, "1000 T nm": 100.0}, "HSE06": {"100 T nm": 8.3, "1000 T nm": 160.0}, "r²SCAN with spin–orbit coupling": {"100 T nm": 4.4, "1000 T nm": 95.0}}, "longitudinal_mean": {"r²SCAN": {"100 T nm": 1.4, "1000 T nm": 17.0}, "PBEsol": {"100 T nm": 0.95, "1000 T nm": 11.0}, "LAK": {"100 T nm": 1.5, "1000 T nm": 18.0}, "HSE06": {"100 T nm": 2.6, "1000 T nm": 20.0}, "r²SCAN with spin–orbit coupling": {"100 T nm": 1.3, "1000 T nm": 16.0}}}, "Fermi_surface": {"r²SCAN": {"rho_lambda_1e-16_ohm_m2": 24.1, "mean_speed_1e5_m_s": 2.67, "ballistic_conductance_1e15_S_m2": {"(001)": 0.301, "(110)": 0.311, "(111)": 0.318}}, "PBEsol": {"rho_lambda_1e-16_ohm_m2": 23.4, "mean_speed_1e5_m_s": 2.65, "ballistic_conductance_1e15_S_m2": {"(001)": 0.31, "(110)": 0.317, "(111)": 0.328}}, "LAK": {"rho_lambda_1e-16_ohm_m2": 25.3, "mean_speed_1e5_m_s": 2.68, "ballistic_conductance_1e15_S_m2": {"(001)": 0.287, "(110)": 0.297, "(111)": 0.303}}, "HSE06": {"rho_lambda_1e-16_ohm_m2": 36.4, "mean_speed_1e5_m_s": 3.32, "ballistic_conductance_1e15_S_m2": {"(001)": 0.197, "(110)": 0.207, "(111)": 0.209}}, "r²SCAN with spin–orbit coupling": {"rho_lambda_1e-16_ohm_m2": 24.6, "mean_speed_1e5_m_s": 2.62, "ballistic_conductance_1e15_S_m2": {"(001)": 0.296, "(110)": 0.305, "(111)": 0.312}}}, "at_0_K": {"Hall_coefficient_1e-10_m3_C": {"r²SCAN": {"equal_mean_free_paths": 5.97, "equal_relaxation_times": 3.94}}, "largest_change_of_a_component_with_finer_meshes_and_sheets_in_r²SCAN": {"equal_mean_free_paths": {"1e-10_m3_C": 0.017, "percent_of_the_largest_component": 0.3}, "equal_relaxation_times": {"1e-10_m3_C": 0.025, "percent_of_the_largest_component": 0.6}}}, "copper_calculated_likewise": {"Hall_coefficient_at_295_K_1e-10_m3_C": {"with_the_phonons'_scattering": {"r²SCAN": -0.399, "PBEsol": -0.389, "RPBE": -0.477}, "equal_mean_free_paths": {"r²SCAN": -0.357, "PBEsol": -0.358, "LAK": -0.35, "HSE06": -0.375}, "equal_relaxation_times": {"r²SCAN": -0.452, "PBEsol": -0.453, "LAK": -0.444, "HSE06": -0.472}}, "transverse_magnetoresistance_at_100_T_nm_percent": {"r²SCAN": 0.027, "PBEsol": 0.027, "LAK": 0.027, "HSE06": 0.028}}, "structure_in_r²SCAN": {"conventional_cell": {"lengths_A": [4.7035, 4.7035, 4.7035], "angles_deg": [90.0, 90.0, 90.0]}, "primitive_vectors_A": [[4.7035, 0.0, 0.0], [0.0, 4.7035, 0.0], [0.0, 0.0, 4.7035]], "fractional_sites": [["V", 0.25, 0.0, 0.5], ["V", 0.75, 0.0, 0.5], ["V", 0.5, 0.25, 0.0], ["V", 0.5, 0.75, 0.0], ["V", 0.0, 0.5, 0.25], ["V", 0.0, 0.5, 0.75], ["As", 0.0, 0.0, 0.0], ["As", 0.5, 0.5, 0.5]]}, "notes_on_the_results": {"doubts": ["In HSE06 the program found a gap on its coarse mesh, and warned that it may be false."]}, "run_times": ["r²SCAN relaxation of the crystal, with a search for lower electronic states, in our DFT code (8 atoms): 197 s on 32 vCPUs (Intel Xeon).", "r²SCAN Fermi sheets at 295 K, with their orbits in a magnetic field, in our DFT code, in which at least one calculation stopped for want of memory: 78 s on 16 vCPUs (Intel Xeon).", "r²SCAN Fermi sheets at 295 K, with their orbits in a magnetic field, in our DFT code (8 atoms): 136 s on 16 vCPUs (Intel Xeon).", "r²SCAN Fermi sheets at 0 K, with their orbits in a magnetic field, in our DFT code, 2 runs (8 atoms): 14 to 28 s each on 16 vCPUs (AMD EPYC, Intel Xeon).", "PBEsol Fermi sheets at 295 K, with their orbits in a magnetic field, in our DFT code (8 atoms): 111 s on 16 vCPUs (AMD EPYC).", "LAK Fermi sheets at 295 K, with their orbits in a magnetic field, in our DFT code, in which at least one calculation stopped for want of memory: 125 s on 16 vCPUs (Intel Xeon).", "LAK Fermi sheets at 295 K, with their orbits in a magnetic field, in our DFT code (8 atoms): 59 s on 16 vCPUs (Intel Xeon).", "HSE06 Fermi sheets at 295 K, with their orbits in a magnetic field, in our DFT code, in which at least one calculation stopped for want of memory: 129 s on 16 vCPUs (AMD EPYC).", "HSE06 Fermi sheets at 295 K, with their orbits in a magnetic field, in our DFT code (8 atoms): 90 s on 16 vCPUs (Intel Xeon).", "r²SCAN with spin–orbit coupling Fermi sheets at 295 K, with their orbits in a magnetic field, in our DFT code, in which at least one calculation stopped for want of memory: 58 s on 16 vCPUs (AMD EPYC).", "r²SCAN with spin–orbit coupling Fermi sheets at 295 K, with their orbits in a magnetic field, in our DFT code (8 atoms): 79 s on 16 vCPUs (Intel Xeon).", "r²SCAN Fermi sheets at 295 K, for the sum over their triangles, in our DFT code (8 atoms): 55 s on 16 vCPUs (AMD EPYC).", "LAK Fermi sheets at 295 K, for the sum over their triangles, in our DFT code, 2 runs (8 atoms): 33 to 166 s each on 16 vCPUs (Intel Xeon).", "HSE06 Fermi sheets at 295 K, for the sum over their triangles, in our DFT code, 3 runs (8 atoms): 92 to 484 s each on 16 vCPUs (AMD EPYC).", "r²SCAN with spin–orbit coupling Fermi sheets at 295 K, for the sum over their triangles, in our DFT code, 2 runs (8 atoms): 113 to 246 s each on 16 vCPUs (AMD EPYC, Intel Xeon)."]}